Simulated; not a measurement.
{"formula": "Na4ScPu3S8", "space_group": "R-3m", "property": "magnetic ground state among collinear orders", "method": {"name": "r²SCAN", "program": "dft", "known_error": "On compounds of Ce, Yb and the actinides in our tests, it told rightly whether a magnet has a net moment or is an antiferromagnet in 29 of 41, and gave moments to 30 of 43 that have no magnetic order."}, "notes": ["The moments are spins alone, and a site's is that within a sphere whose radius is about 0.4 of its atom's shortest bond.", "A label such as S1 counts that element's sites, in the structure's order.", "The values with spin–orbit coupling rest on a further run, with no atom moved and the spins started along c. All the others leave it out. A small change in an actinide's spin doesn't show that the coupling matters little.", "A partly filled 5f shell has several states in r²SCAN, and a calculation can end in one that is up to 0.1 eV per atom above the lowest, with another gap and another ranking of the magnetic orders.", "The moments on plutonium are the spins alone, without the orbital moment, which opposes the spin and is usually as large or larger. The real moments on plutonium, and their order, may be quite different, or they may vanish. With five 5f electrons plutonium's real moment is about 1 μB at most, and with six it is zero, so a larger spin here doesn't mean a larger real moment.", "r²SCAN puts the filled 5f levels of plutonium too high and the empty ones too low, so the real gap may be much wider than r²SCAN's.", "With spin–orbit coupling a gap in r²SCAN is usually too narrow, so it needn't be nearer the real one than the gap without."], "caution": "Some of these results are doubtful; see the notes after them.", "values": {"magnetic_order": "ferromagnetic", "kind_of_order_is_decided_in_this_method": false, "net_moment_μB_per_formula_unit": 15.0, "magnetisation_T": 0.48, "site_moments_μB": {"Sc": 0.04, "Pu": 4.72, "S1": -0.07, "S2": -0.04}, "with_spin_orbit": {"sizes_of_spin_moments_μB": {"Pu": 4.54}, "net_spin_moment_μB_per_formula_unit": 14.55}, "without_it_on_the_same_k_points": {"sizes_of_spin_moments_μB": {"Pu": 4.72}, "net_spin_moment_μB_per_formula_unit": 15.0}, "list_of_orders": [{"order": "parallel spins", "energy_meV_per_magnetic_atom": 0}, {"order": "spins opposed in none of the Pu–Pu pairs at 4.01 Å and all at 6.98 Å", "energy_meV_per_magnetic_atom": 0.5}, {"order": "spins opposed in 1/3 of the Pu–Pu pairs at 4.01 Å and 1/6 at 6.98 Å", "energy_meV_per_magnetic_atom": 15.2}, {"order": "spins opposed in 1/3 of the Pu–Pu pairs at 4.01 Å and 1/3 at 6.98 Å", "energy_meV_per_magnetic_atom": 15.2}]}, "structure": {"cell": {"a": 8.014, "c": 19.763}, "sites": [["Na", "3a", 0, 0, 0], ["Na", "9e", 0.5, 0, 0], ["Sc", "3b", 0, 0, 0.5], ["Pu", "9d", 0.5, 0, 0.5], ["S", "6c", 0, 0, 0.245], ["S", "18h", 0.1587, 0.8413, 0.5748]], "relaxed_in": "r²SCAN", "starting_structure": "a calculated one from the Alexandria database"}, "ground_state": {"method": "r²SCAN", "program": "dft", "energy_above_hull_meV_per_atom": 9}, "notes_on_the_results": {"notes": ["By their coarse meshes of k-points, the list's energies can be several meV off.", "The magnetic order is undecided, since the lowest states are too close to rank with confidence. One of them has opposed spins and no net moment, and the values are for another.", "This is the lowest state found from eight collinear starts. The list's distances and energies, per Pu, are from rougher runs with fewer k-points, on the structure relaxed from parallel spins. With the full k-points, and relaxed only where that promised a gain, the best other state lies 0.4 meV per Pu higher. The list leaves out further states, from +28 up."]}}